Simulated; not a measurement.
{"fragment": "CCCHCO", "formula": "C4HO", "face": "Mo(110)", "about": "Part of a network of reactions for the thermal atomic layer deposition of Mo on itself. The slab was cut from the crystal at rev-vdW-DF2's lattice (a = 3.149 Å), and is 6.7 Å thick, with its lowest 50% of atoms held. In rev-vdW-DF2's tests of this slab with Cl, CO and an adatom, a finer k-mesh than the energies' moved an energy of adsorption by up to 0.03 eV (1.5%), a wider cell (where the site was the same) by 0.02 eV (0.8%), and more held layers by 0.02 eV (0.9%), where the percentages are of those energies' mean size. ", "method": "Plane-wave PAW DFT. rev-vdW-DF2 made the structures and vibrations, from starts that learned potentials proposed, and r²SCAN+rVV10, optB88-vdW and RPBE are single points on those structures. optB88-vdW is close kin to rev-vdW-DF2, so their agreement shows little, and RPBE has no dispersion, so it binds large fragments too weakly. A star marks what is adsorbed. Each fragment is alone in its cell on a clean face, where a film that grows is crowded and rough. Energies are electronic, with no zero-point energy unless they say so. The slab is Mo64, with its lowest 32 atoms held, in a cell of 1.12 nm² by 22.5 Å, with a dipole correction. Its k-mesh is 2×2 shifted for structures and 3×3 for energies, which are extrapolated from a Gaussian smearing of 0.2 eV. Each energy had a search for lower electronic states. rev-vdW-DF2's also tested for a magnet, and the other methods have spin only where it found one. Free molecules and solids were relaxed in rev-vdW-DF2 too, in cells and meshes of their own, and each method has one cutoff for them and the slab. Atoms count as bonded within 1.22 times the sum of their covalent radii plus 0.1 Å, and hollows of different stacking aren't told apart. Wavenumbers are with the slab held still, so by the reduced mass the stretch of a bond to one of its atoms is too low, by up to about half where that atom is much the lighter.", "search": "The learned potential PET-MAD relaxed 112 starts, which were made by docking it at random sites. It then tried 96 changes to the lowest. Another learned potential relaxed 144 more starts. DFT relaxed 5 of the proposed structures.", "known_errors": ["Against 9 binding energies of H, O and small molecules on Ru, Rh and Ir, derived from measurements, the mean absolute error was 0.33 eV (29% of the mean size) in rev-vdW-DF2, 0.49 (43%) in r²SCAN+rVV10, 0.33 (29%) in optB88-vdW and 0.29 (25%) in RPBE. In rev-vdW-DF2, all of them were too strong. RPBE's error is mostly that of NH₃ and two alkanes, which it binds too weakly or not at all. In rev-vdW-DF2, 7 differences between them of over 0.2 eV (0.61 on average) were 25% off, and 100% had the right sign. So rev-vdW-DF2 missed our pass mark (0.2 eV and 25%, with differences under 50% off and 85% right in sign). Trends between faces are barely tested. No measured case had a halogen, a precursor or a large ligand, or was on Mo or a compound.", "A random 75 early fragments were searched again, about three times as hard and from another seed. In rev-vdW-DF2 that found a state over 0.1 eV lower (3% of a mean formation energy) in 6 of them, by at most 0.8 eV. The larger ones among them had had about 50 to 65 starts on PET-MAD, where later ones have 112."], "formation_energy_eV": {"reaction": "4 CH4(g) + H2O(g) → CCCHCO* + 8.5 H2(g)", "rev-vdW-DF2": 3.4, "r²SCAN+rVV10": 3.87, "optB88-vdW": 3.46, "RPBE": 5.0, "range": "1.60 eV, 41% of their mean size (0.47 eV without RPBE)", "signs": "agree"}, "in_rev-vdW-DF2": {"bonded": "C to 3 Mo (×3); C to 1 Mo; O to 2 Mo", "bonds_to_the_slab_Å": {"C1–Mo(s)": [2.03, 2.21, 2.21], "C2–Mo(s)": [2.21, 2.3, 2.35], "C3–Mo(s)": [2.33], "C5–Mo(s)": [2.11, 2.29, 2.66], "O6–Mo(s)": [2.14, 2.35]}, "own_bonds_Å": {"C1–C2": 1.38, "C2–C3": 1.45, "C3–H4": 1.09, "C3–C5": 1.41, "C5–O6": 1.34}, "bader_charge_e": -2.15, "bader_charges_e": {"C1": -0.71, "C2": -0.53, "C3": -0.06, "H4": 0.08, "C5": 0.13, "O6": -1.07}, "work_function_eV": {"clean": 4.84, "with_it": 4.78}, "d_band_centre_of_the_bonded_atoms_when_clean_eV": -0.21, "largest_move_of_a_slab_atom_Å": 0.19, "wavenumbers_cm-1": "180 219 260 350 363 382 386 410 498 541 586 751 909 991 1172 1366 1452 3046", "poses_and_their_eV_above_it_on_the_structures_mesh": [["C to 3 Mo (×3); C to 1 Mo; O to 2 Mo", 0.0], ["C to 3 Mo (×3); C to 1 Mo; O to 2 Mo", 0.3], ["C to 3 Mo (×3); C to 1 Mo; O to 2 Mo", 0.47], ["C to 3 Mo; C to 2 Mo (×2); C to 1 Mo; O to 2 Mo", 0.51]], "structure_Å": "C1 0.00 0.00 1.37; C2 1.07 -0.85 1.54; C3 1.78 -1.88 2.26; H4 2.45 -1.70 3.11; C5 1.59 -3.13 1.63; O6 2.16 -4.32 1.88; Mo(s) -0.43 -1.68 0.00; Mo(s) -1.31 0.92 0.13; Mo(s) 1.51 0.89 0.03; Mo(s) 2.44 -1.72 0.04; Mo(s) 0.58 -4.23 0.14; Mo(s) 3.40 -4.38 0.13"}, "run_times": ["a search for a fragment's poses with the learned potential PET-MAD (70 atoms): 336 s on 16 vCPUs (AMD EPYC).", "relaxations with a learned potential, and not DFT (70 atoms): 18 s on one shared H100.", "rev-vdW-DF2 relaxation of a slab, 6 runs (64 to 70 atoms): 29 to 87 s each on 16 vCPUs (AMD EPYC).", "rev-vdW-DF2 single point on a slab, with a search for lower electronic states, 3 runs (64 to 70 atoms): 19 to 270 s each on 16 vCPUs (AMD EPYC).", "r²SCAN+rVV10 single point on a slab, with a search for lower electronic states, 2 runs (64 to 70 atoms): 116 to 123 s each on 16 vCPUs (AMD EPYC).", "optB88-vdW single point on a slab, with a search for lower electronic states, 2 runs (64 to 70 atoms): 37 to 42 s each on 16 vCPUs (AMD EPYC).", "RPBE single point on a slab, with a search for lower electronic states, 2 runs (64 to 70 atoms): 32 to 34 s each on 16 vCPUs (AMD EPYC).", "rev-vdW-DF2 force constants of an adsorbate by finite differences in the DFT code (70 atoms): 455 s on 16 vCPUs (AMD EPYC)."]}